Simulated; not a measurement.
{"formula": "RbCoF3", "space_group": "Pm-3m", "property": "the electronic permittivity and Born charges in a chosen functional, on the same structure", "method": {"name": "the electrons' response, starting from the crystal as relaxed in r²SCAN+U (U = 2.3 eV on Co)", "program": "our DFT code", "settings": {"functional": "pbesol"}, "run_in": "PBEsol", "as_run": ["Our DFT code calculated the response to a field by perturbation theory in PBEsol, on the structure from r²SCAN+U, in its magnetic order and averaged over that order's domains."], "by_quantity": ["birefringence: PBEsol, on the structure from r²SCAN+U, of the electrons alone, at long wavelengths; in size", "electronic permittivity: PBEsol, on the structure from r²SCAN+U", "refractive index: PBEsol, on the structure from r²SCAN+U, of the electrons alone, at long wavelengths"], "in_general": "Perturbation theory in the chosen functional, with no U, gives the electrons' response to a uniform field, with local fields and exchange and correlation. The structure and magnetic order stay the ground state's, so a difference between functionals is the electrons' alone. Against about 20 crystals' measurements, the mean permittivity in PBEsol was typically 10% high, in r²SCAN 4% high and in HSE06 2% off, more at narrow gaps. Our DFT code, or in a repeat VASP, gives the permittivity and the Born charges, and our own scripts impose the crystal's symmetry and the charges' sum rule, and take square roots for the indices."}, "structure": {"cell": {"a": 4.123}, "sites": [["Rb", "1a", 0, 0, 0], ["Co", "1b", 0.5, 0.5, 0.5], ["F", "3c", 0, 0.5, 0.5]], "relaxed_in": "r²SCAN+U (U = 2.3 eV on Co)", "starting_structure": "a calculated one from the Materials Cloud three-dimensional crystals database, as copied in the data set Massive Atomic Diversity"}, "values": {"electronic_permittivity_in_PBEsol": 3.36, "refractive_index_in_PBEsol": 1.833, "birefringence_in_PBEsol": 0}, "notes_on_the_results": {"notes": ["Our DFT code calculated the response to a field by perturbation theory in PBEsol, on the structure from r²SCAN+U, in its magnetic order and averaged over that order's domains.", "Electronic permittivity ε∞, with the ions held: 3.36. Well below the gap and above the vibrations, the mean gives a refractive index of 1.833.", "Born charges in e, as means over directions: Rb +1.28, Co +2.40, F −1.23 (principal values −1.98, −0.85 and −0.85)."]}, "run_times": {"this_calculation": ["Our DFT code, PBEsol single point (10 atoms, 4×4×4 k-mesh, spin-polarised): 13 s on 4 vCPUs (Intel Xeon).", "Our DFT code, PBEsol DFPT permittivity and Born charges with their ground state (10 atoms, 4×4×4 k-mesh, 4×4×4 k-mesh for the field's response in a reduced basis, spin-polarised): 2.8 min on 4 vCPUs (Intel Xeon).", "Together these used 12 vCPU-minutes."]}}